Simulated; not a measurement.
{"formula": "Sr2GeO4", "space_group": "Fddd", "property": "relaxed structure and formation energy", "method": {"name": "r²SCAN", "program": "dft", "known_error": "On oxides and halides in our tests, it missed measured formation enthalpies by 0.07 eV per atom and volumes by 1% on average. Its competing phases and elements may have used any of our builds. Put on one zero, their energies agreed within 0.13 meV per atom in nine of ten, but about one magnetic run in fifty ended in another state."}, "notes": ["A learned potential took the relaxation's first steps, and DFT finished it. No distortion of lower symmetry was looked for, except any that an order of spins or orbitals brings, so the crystal may be unstable against one.", "The hull is built from a list of measured and predicted phases of these elements, in the same method. Most of those were relaxed by a learned potential and then loosely by DFT, which in a few left the potential's cell as it was.", "The formation energy is relative to fcc Sr (ferromagnetic in r²SCAN, unlike the real metal; the moments lower that metal by about 8 meV per Sr atom), diamond Ge and O₂ molecules.", "The gap in r²SCAN is typically 20 to 30% too narrow, by our tests."], "values": {"formation_energy_eV_per_atom": -2.724, "energy_above_hull_meV_per_atom": 22, "cohesive_energy_eV_per_atom": 5.41, "band_gap_eV": 4.17, "gap_is_direct": false, "least_direct_gap_eV": 4.29, "density_g_per_cm3": 4.61, "volume_Å3_per_atom": 16.03, "magnetic_order": "none", "dimensions_of_bonding": 3, "is_polar": false, "nearest_neighbours_Å": {"Ge–O": 1.77, "Sr–O": 2.48}, "neighbours": {"Sr": "6 O (2 at 2.48, 2 at 2.56 and 2 at 2.57 Å) [distorted SrO₆ trigonal prism]", "Ge": "4 O at 1.77 Å [GeO₄ tetrahedron, angles 102 to 119°]", "O": "1 Ge at 1.77 Å and 3 Sr (1 at 2.48, 1 at 2.56 and 1 at 2.57 Å)"}, "shortest_distances_of_other_pairs_Å": {"Sr–Ge": 3.29, "Sr–Sr": 3.55}, "lowest_mixture_of_other_formulas": [{"formula": "Sr3GeO5", "space_group": "P4/ncc", "share_of_atoms": 0.643, "formation_energy_eV_per_atom": -2.791, "structure_is_from": "the Materials Project"}, {"formula": "SrGeO3", "space_group": "P-1", "share_of_atoms": 0.357, "formation_energy_eV_per_atom": -2.521, "structure_is_from": "the Materials Project"}], "energy_above_that_mixture_meV_per_atom": -29}, "structure": {"origin_choice": 2, "cell": {"a": 6.574, "b": 10.463, "c": 13.05}, "sites": [["Sr", "16f", 0.125, 0.439, 0.125], ["Ge", "8a", 0.125, 0.125, 0.125], ["O", "32h", 0.0327, 0.2689, 0.4441]], "relaxed_in": "r²SCAN", "before_relaxation": {"source": "a calculated one from the Alexandria database", "space_group": "Fddd", "origin_choice": 2, "cell": {"a": 6.65, "b": 10.606, "c": 13.146}, "sites": [["Sr", "16f", 0.125, 0.4382, 0.125], ["Ge", "8a", 0.125, 0.125, 0.125], ["O", "32h", 0.0332, 0.2686, 0.444]]}}, "notes_on_the_results": {"notes": ["Through its 6 O, Sr shares edges with 4 Sr and 1 Ge, and corners with 4 Sr (Sr–O–Sr 126°) and 4 Ge. Through its 4 O, Ge shares edges with 2 Sr, and corners with 8 Sr.", "The crystal lies 22 meV per atom above another structure of this formula, one from the Materials Project in space group Pna2_1. That structure has a formation energy of −2.746 eV per atom and 14.9 Å³ per atom, and is listed with 56 atoms in its primitive cell. On its own mesh of k-points, that structure's gap is 4.5 eV in r²SCAN. The Materials Project or the COD lists a sample in that space group.", "No moments survive from a start with parallel spins.", "The band gap is indirect, from a point near k = (0, 0.62, 0) to Γ. The least direct gap lies at Γ. Here k is in the reciprocal axes of the conventional cell."]}, "run_times": {"relaxation_and_ground_state": ["The learned potential PET-MAD, first guess at the structure, which DFT may not use (14 atoms): 12 s on 4 vCPUs (AMD EPYC).", "r²SCAN single point, 2 runs (14 atoms): 9 s (45 k-points, spin-polarised) and 17 s (192 k-points) on 4 vCPUs (AMD EPYC).", "r²SCAN relaxation (14 atoms, 45 k-points, 4 steps): 7 s on 4 vCPUs (AMD EPYC).", "r²SCAN single point with band energies, 2 runs (14 atoms, 45 k-points): 7 s (bands at 18 k-points) and 13 s (bands at 60 k-points) on 4 vCPUs (AMD EPYC).", "Together these used 4.3 vCPU-minutes."]}}